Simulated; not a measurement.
{"formula": "Y3Pd3Al8", "space_group": "C2/m", "property": "plasma frequency and Fermi velocity", "method": {"name": "r²SCAN", "program": "The DFT code and BoltzTraP2 26.3.1", "known_error": "In our tests on 28 metals, its plasma frequencies missed the measured ones by 13% in the median and were mostly too high, most of all in the magnets Fe and FeSn, at 1.7 and 2.6 times the measured."}, "notes": ["BoltzTraP2 interpolated the bands from 1690 irreducible k-points. The sums over the Fermi surface are at 300 K, without spin–orbit coupling. The plasma frequency is Drude's, unscreened. All electrons are taken to have one mean free path λ, which isn't calculated. Correlations that make electrons heavier are left out."], "values": {"plasma_frequency_eV": 3.06, "rms_fermi_velocity_1e5_m_per_s": 4.53, "resistivity_times_mean_free_path_1e-16_ohm_m2": 25.3, "lowest_plasma_frequency_eV": 2.55, "highest_plasma_frequency_eV": 3.82, "resistivity_times_mean_free_path_along_best_axis_1e-16_ohm_m2": 16.4, "resistivity_times_mean_free_path_along_worst_axis_1e-16_ohm_m2": 35.1}, "structure": {"cell": {"a": 15.664, "b": 4.379, "c": 9.239, "beta": 125.71}, "sites": [["Y", "2a", 0, 0, 0], ["Y", "4i", 0.2874, 0, 0.2943], ["Pd", "2c", 0, 0, 0.5], ["Pd", "4i", 0.3512, 0, 0.9954], ["Al", "4i", 0.1347, 0, 0.4244], ["Al", "4i", 0.1495, 0, 0.8665], ["Al", "4i", 0.3476, 0, 0.7173], ["Al", "4i", 0.4953, 0, 0.3262]], "relaxed_in": "r²SCAN", "starting_structure": "a calculated one from the Alexandria database"}, "ground_state": {"method": "r²SCAN", "program": "dft", "energy_above_hull_meV_per_atom": 48, "magnetic_order": "none"}, "notes_on_the_results": {"notes": ["The plasma frequency is 3.82 eV along b, 2.65 at 14° from a and 2.55 at 14° from the normal to the ab plane, with a root mean square of 3.06. On their own k-mesh, these sums have 0.32 states per eV and atom at the Fermi level.", "The resistivity times λ is 16.4 × 10⁻¹⁶ Ω m² along b, 34.3 at 17° from the normal to the bc plane and 35.1 at 17° from c, with a harmonic mean of 25.3."]}, "run_times": {"this_property": ["r²SCAN single point with band energies, 8 runs (14 atoms, 189 k-points): from 12 s (bands at 85 k-points) to 25 s (bands at 845 k-points) on 16 vCPUs (AMD EPYC), summing to 2.8 min.", "BoltzTraP2, band interpolation and Boltzmann transport, 4 runs (14 atoms, 6 bands): from 2 s (85 irreducible k-points) to 13 s (1,690 irreducible k-points) on 4 vCPUs (AMD EPYC), summing to 21 s.", "Together these used 47 vCPU-minutes."]}}